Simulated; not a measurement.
{"formula": "SrBiTeO6", "space_group": "P-31c", "property": "band gap", "method": {"name": "HSE06, without phonons or spin–orbit coupling, but for the values that name the coupling", "program": "dft", "known_error": "We have no test on such magnets, and in our tests on 44 magnetic insulators of 3d metals HSE06 missed the measured gap by 0.7 eV on average."}, "notes": ["Whether the gap is direct is judged in the zone of the magnetic cell, which is twice as large as the crystal's primitive cell and folds its bands.", "That is with the moments along c, and is only an estimate, since a magnet's band edges may be other states in the two methods.", "The remaining notes are on the crystal's structure and ground state.", "r²SCAN can choose the wrong magnetic order, or give one to a crystal that really has none.", "By the formula's charges, its Bi or Te has a partly filled s shell, so in the real crystal those ions may split into two valences, and have no moments. In our tests the lowest forms of BaBiO₃, SrBiO₃ and BiO₂ had two Bi sites and no moments."], "caution": "The crystal's structure or ground state is in some doubt; see the notes after the results.", "values": {"band_gap_eV": 0.97, "gap_type": "indirect", "least_direct_gap_eV": 1.16, "band_gap_with_spin_orbit_eV": 0.97, "sizes_of_the_largest_moments_within_atomic_spheres_μB": {"Bi": 0.14, "O": 0.12}}, "structure": {"cell": {"a": 5.583, "c": 10.432}, "sites": [["Sr", "2b", 0, 0, 0], ["Bi", "2c", "1/3", "2/3", 0.25], ["Te", "2d", "2/3", "1/3", 0.25], ["O", "12i", 0.0405, 0.3911, 0.6432]], "relaxed_in": "r²SCAN", "starting_structure": "a calculated one from the Alexandria database"}, "ground_state": {"method": "r²SCAN", "program": "dft", "energy_above_hull_meV_per_atom": 66, "band_gap_eV": 0.28, "band_gap_with_spin_orbit_eV": 0.28, "magnetic_order": "antiferromagnetic"}, "notes_on_the_results": {"notes": ["Spin–orbit coupling doesn't change the gap in r²SCAN on this structure, and so is taken not to change HSE06's.", "The coupling changes the ground state's gap by at most a third, and on average narrows its direct gaps by under a third of the least one, so the bands are taken not to be inverted by it.", "The remaining notes are on the crystal's structure and ground state.", "Each spin is spread over several atoms or lies between them. The spin density's absolute value adds up to 0.98 μB per formula unit, and the moments within atomic spheres, without their signs, to 0.76. The state that counts as parallel spins has a net moment of 0.92 μB per formula unit.", "The ground state's band edges weren't searched for again with spin–orbit coupling, so its gap with that may be too wide."]}, "run_times": {"this_property": ["HSE06 single point with band energies, 2 runs (36 atoms, 16 k-points, spin-polarised): 3.2 min (bands at 6 k-points) and 3.3 min (bands at 5 k-points) on 32 vCPUs (Intel Xeon)."]}}